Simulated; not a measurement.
{"material": "NbPd₃ on AlGaN₂(0001)", "family": "contacts to nitride semiconductors", "design": {"semiconductor": "AlGaN2", "face": "(0001)", "contact": "NbPd3"}, "name": "NbPd₃ on AlGaN₂(0001)", "semiconductor": "AlGaN2", "semiconductor_face": "(0001)", "contact": "NbPd3", "contact_structure": "relaxed from COD 1538101", "contact_space_group": "I4/mmm", "spin": "none, so any magnetic order is left out", "terminating_element": null, "segregated_element": null, "method": "Periodic cells of alternating semiconductor and contact, each with two interfaces and its own orientation of the contact, which takes the strain. The learned potential PET-MAD chose each cell's endings and arrangement. Our DFT code then relaxed all but the semiconductor's middle in r²SCAN (PAW, 480 eV). A barrier joins r²SCAN's Fermi level to the bulk's HSE06 band edges through the electrostatic potential in that middle, with spin–orbit coupling in the valence edge. It is the named face's, and the interface energy is the mean of that face's and the opposite one's. The interface energy is against the bulk semiconductor and the strained contact, whose strain energy is the learned potential's, at the chemical potentials given, which are in the middle of any range that is left free, and against the pure element for any added atoms. That with no reservoir has each cell at the potentials that favour it least, of those that the two crystals allow with the difference between the two mixed elements held as given. A relaxation has settled once its forces are under 0.12 eV/Å and the next step promises under 0.03 eV, or once they are under 0.35 eV/Å and two steps have gained under 0.03 eV.", "check_against_measurements": {"summary": "This method failed its comparison with measurements on such contacts. Against published electron barriers of 13 contacts on GaN and AlN, it was 1.16 eV off (root mean square), though studies of n-type and p-type layers differ by more than that among themselves. Within one study, the difference between two contacts was 1.00 eV off, which is worse than the 0.42 eV of predicting none. AlGaN₂, BN, most compounds and interface energies are unchecked. That comparison came before the search was made to favour stoichiometric faces, and a rerun of most of its cases was still worse than predicting none. The calculated gaps of GaN and AlN are 3.15 and 5.61 eV, against a measured 3.43 (Liu et al., MRS Proceedings) and 6.02 (Physical Review B 82, 075208, 2010). So these values are this method's, and aren't known to be a real contact's.", "properties": {}}, "notes": ["across this face the ordered alloy is a stack of pure planes, and each face is tried with only three of its four endings, so which parent compound's layer the contact meets, and a surplus of up to a plane, needn't be a preference", "on this polar face the barrier is rough, as the potential's slope in the semiconductor's middle is followed in a straight line to the face", "every interface is clean and at 0 K; the search lets the outer 3 to 4 Å of each crystal mix, which for a reactive metal can take up most or all of the contact, as that may be only 11 Å thick", "the search is short and can miss the lowest arrangement, and the barriers have no image lowering or band bending", "the k-mesh is shifted to leave out the zone's centre, so states at a band's very edge aren't sampled; a negative barrier means that the Fermi level lies in the band, and its size is rough", "VASP supplied the band edges' small steps from the k-mesh to the true extrema, and the spin–orbit shift", "the two mixed elements' chemical potentials differ as the energies of formation of AlN and GaN do, or as nearly as the contact allows", "in choosing the cells, any more or less N than a stoichiometric face has was priced at whichever end of the semiconductor's range of chemical potentials favours it least", "AlGaN₂ is an ordered crystal, which stands for the alloy with equal parts", "the search could add or remove outer atoms, so the element that meets the contact needn't be the one that usually ends this face"], "caution": "Some of these results are doubtful; see the notes after them.", "electron_barrier_eV": 1.62, "hole_barrier_eV": 2.57, "hse06_band_gap_eV": 4.18, "interface_energy_J_per_m2": 1.43, "interface_energy_with_no_reservoir_J_per_m2": 1.59, "values_are": "means over the cells", "cells_without_a_result": 0, "barrier_standard_error_eV": 0.77, "barrier_standard_error_is": "from these cells' scatter", "chemical_potentials_against_the_elements_eV": {"Al": -2.6, "Ga": -0.65, "N": -0.65, "Nb": -0.89, "Pd": -0.3}, "cells": [{"contact_face": "(112)", "contact_strains_percent": [-1.3, -3.1], "area_angstrom2": 51.4, "formula": "Al24Ga29N54Nb12Pd37", "electron_barrier_eV": 0.85, "hole_barrier_eV": 3.33, "interface_energy_J_per_m2": 1.37, "rough_electron_barrier_at_the_opposite_face_eV": 1.71, "k_mesh": [6, 4, 1], "largest_force_eV_per_angstrom": 0.116, "relaxation_settled": true, "thickest_mixed_layer_angstrom": 2.6, "contact_atoms": 49, "contact_atoms_over_3.6_angstrom_from_the_semiconductors": 29, "structure_from_the_learned_potential": {"lattice_angstrom": [[0.0, 5.448, 0.0], [-9.436, 0.0, 0.0], [1.46, 1.056, 37.214]], "species": ["Nb", "Pd", "Nb", "Pd", "Pd", "Pd", "Pd", "Pd", "Pd", "Pd", "Pd", "Pd", "Pd", "Pd", "Nb", "Nb", "N", "N", "N", "N", "N", "N", "Ga", "Ga", "Ga", "Ga", "Ga", "Ga", "N", "N", "N", "N", "N", "N", "Al", "Al", "Al", "Al", "Al", "Al", "N", "N", "N", "N", "N", "N", "Ga", "Ga", "Ga", "Ga", "Ga", "Ga", "N", "N", "N", "N", "N", "N", "Al", "Al", "Al", "Al", "Al", "Al", "N", "N", "N", "N", "N", "N", "Ga", "Ga", "Ga", "Ga", "Ga", "Ga", "N", "N", "N", "N", "N", "N", "Al", "Al", "Al", "Al", "Al", "Al", "N", "N", "N", "N", "N", "N", "Ga", "Ga", "Ga", "Ga", "Ga", "Ga", "N", "N", "N", "N", "N", "N", "Al", "Al", "Al", "Al", "Al", "Al", "N", "N", "N", "N", "N", "N", "Nb", "Ga", "Nb", "Ga", "Ga", "Ga", "Pd", "Pd", "Pd", "Pd", "Pd", "Pd", "Pd", "Ga", "Pd", "Pd", "Pd", "Pd", "Pd", "Pd", "Nb", "Nb", "Pd", "Pd", "Nb", "Nb", "Pd", "Pd", "Pd", "Pd", "Pd", "Pd", "Nb", "Nb", "Pd", "Pd", "Pd", "Pd"], "cartesian_positions_angstrom": [[-4.649, 0.878, -14.987], [-7.013, 4.982, -15.019], [-9.389, 0.922, -14.95], [-9.371, 3.613, -14.923], [-6.99, 2.261, -14.95], [-2.252, 4.957, -14.951], [-4.638, 3.664, -14.894], [-2.328, 2.238, -14.942], [-7.863, 0.875, -12.791], [-5.38, 2.272, -12.725], [-3.154, 0.755, -12.742], [-0.846, 2.265, -12.71], [-5.588, 4.954, -12.646], [-0.67, 4.956, -12.629], [-7.839, 3.448, -12.545], [-3.118, 3.62, -12.036], [-7.851, 2.834, -10.589], [-4.599, 2.749, -10.57], [-1.696, 2.757, -10.558], [-3.142, 5.292, -10.519], [-6.268, 0.005, -10.507], [-0.029, 5.445, -10.5], [-0.024, 1.841, -9.983], [-6.258, 1.838, -9.964], [-3.148, 1.676, -9.831], [-7.861, 4.646, -9.815], [-4.771, 4.542, -9.775], [-1.523, 4.543, -9.755], [-0.003, 1.831, -7.979], [-6.286, 1.831, -7.971], [-3.146, 1.779, -7.899], [-7.864, 4.56, -7.888], [-4.721, 4.531, -7.855], [-1.57, 4.531, -7.843], [-7.865, 2.729, -7.353], [0.004, 0.024, -7.31], [-6.294, 0.022, -7.311], [-1.565, 2.704, -7.313], [-4.725, 2.708, -7.312], [-3.148, 5.428, -7.27], [-6.293, 5.457, -5.432], [-7.865, 2.724, -5.459], [-3.148, 5.444, -5.406], [-4.721, 2.717, -5.434], [0.0, 0.01, -5.431], [-1.572, 2.716, -5.434], [-7.864, 4.54, -4.762], [-9.431, 1.821, -4.752], [-4.725, 4.537, -4.752], [-6.297, 1.82, -4.753], [-1.568, 4.537, -4.753], [-3.146, 1.816, -4.747], [-7.864, 4.54, -2.798], [-9.436, 1.816, -2.798], [-4.718, 4.54, -2.798], [-6.291, 1.816, -2.798], [-1.573, 4.54, -2.798], [-3.145, 1.816, -2.798], [-6.291, 5.448, -2.226], [-7.864, 2.724, -2.226], [-3.145, 5.448, -2.226], [-4.718, 2.724, -2.226], [0.0, 0.0, -2.226], [-1.573, 2.724, -2.226], [-6.291, 5.448, -0.334], [-7.864, 2.724, -0.334], [-3.145, 5.448, -0.334], [-4.718, 2.724, -0.334], [0.0, 0.0, -0.334], [-1.573, 2.724, -0.334], [-7.864, 4.54, 0.334], [-9.436, 1.816, 0.334], [-4.718, 4.54, 0.334], [-6.291, 1.816, 0.334], [-1.573, 4.54, 0.334], [-3.145, 1.816, 0.334], [-7.864, 4.54, 2.3], [-9.436, 1.816, 2.3], [-4.718, 4.54, 2.3], [-6.291, 1.816, 2.3], [-1.573, 4.54, 2.3], [-3.145, 1.816, 2.3], [-6.291, 5.448, 2.872], [-7.864, 2.724, 2.872], [-3.145, 5.448, 2.872], [-4.718, 2.724, 2.872], [0.0, 0.0, 2.872], [-1.573, 2.724, 2.872], [-6.296, 5.448, 4.772], [-7.866, 2.726, 4.782], [-3.146, 5.448, 4.778], [-4.721, 2.727, 4.779], [0.001, 0.001, 4.781], [-1.569, 2.726, 4.78], [-7.861, 4.542, 5.426], [-9.435, 1.815, 5.419], [-4.726, 4.547, 5.417], [-6.293, 1.811, 5.415], [-1.571, 4.543, 5.414], [-3.145, 1.819, 5.405], [-6.291, 1.81, 7.395], [-4.725, 4.552, 7.401], [-1.571, 4.54, 7.406], [-7.864, 4.538, 7.414], [-3.139, 1.822, 7.396], [-0.001, 1.81, 7.428], [-4.726, 2.731, 7.902], [-1.575, 2.733, 7.926], [-3.146, 5.448, 7.926], [-7.847, 2.724, 7.93], [-9.434, 5.43, 7.956], [-6.299, 0.005, 7.992], [-4.716, 2.741, 9.804], [-3.15, 0.022, 9.84], [-7.845, 2.703, 9.853], [-6.312, 0.011, 9.9], [-1.576, 2.726, 9.893], [-9.432, 5.418, 9.894], [-9.404, 1.798, 10.614], [-4.761, 4.545, 10.626], [-3.209, 1.803, 10.672], [-6.245, 1.81, 10.725], [-7.795, 4.505, 10.749], [-1.609, 4.631, 10.875], [-4.652, 1.958, 12.868], [-2.157, 0.67, 12.939], [-9.242, 2.087, 13.028], [-9.164, 4.83, 12.925], [-6.89, 3.434, 12.951], [-2.21, 3.358, 12.966], [-4.587, 4.733, 13.033], [-6.898, 0.724, 13.196], [-3.028, 1.951, 15.258], [-0.684, 3.336, 15.346], [-0.67, 0.579, 15.342], [-5.395, 3.323, 15.358], [-5.411, 0.569, 15.372], [-7.737, 1.942, 15.362], [-3.016, 4.681, 15.328], [-7.761, 4.614, 15.407], [-6.217, 4.671, 17.643], [-1.497, 4.677, 17.63], [-1.537, 1.949, 17.573], [-6.242, 1.954, 17.624], [-3.866, 0.595, 17.645], [-8.594, 0.589, 17.67], [-3.862, 3.309, 17.639], [-8.596, 3.303, 17.673], [-4.706, 1.962, 19.923], [-9.436, 1.957, 19.965], [-9.416, 4.667, 19.99], [-4.674, 4.683, 20.005], [-2.344, 3.33, 19.947], [-7.057, 3.324, 19.962], [-2.332, 0.583, 19.94], [-7.066, 0.584, 19.941]]}, "structure_relaxed_in_r2scan": {"lattice_angstrom": [[0.0, 5.448, 0.0], [-9.436, 0.0, 0.0], [1.532, 1.096, 37.162]], "species": ["Nb", "Pd", "Nb", "Pd", "Pd", "Pd", "Pd", "Pd", "Pd", "Pd", "Pd", "Pd", "Pd", "Pd", "Nb", "Nb", "N", "N", "N", "N", "N", "N", "Ga", "Ga", "Ga", "Ga", "Ga", "Ga", "N", "N", "N", "N", "N", "N", "Al", "Al", "Al", "Al", "Al", "Al", "N", "N", "N", "N", "N", "N", "Ga", "Ga", "Ga", "Ga", "Ga", "Ga", "N", "N", "N", "N", "N", "N", "Al", "Al", "Al", "Al", "Al", "Al", "N", "N", "N", "N", "N", "N", "Ga", "Ga", "Ga", "Ga", "Ga", "Ga", "N", "N", "N", "N", "N", "N", "Al", "Al", "Al", "Al", "Al", "Al", "N", "N", "N", "N", "N", "N", "Ga", "Ga", "Ga", "Ga", "Ga", "Ga", "N", "N", "N", "N", "N", "N", "Al", "Al", "Al", "Al", "Al", "Al", "N", "N", "N", "N", "N", "N", "Nb", "Ga", "Nb", "Ga", "Ga", "Ga", "Pd", "Pd", "Pd", "Pd", "Pd", "Pd", "Pd", "Ga", "Pd", "Pd", "Pd", "Pd", "Pd", "Pd", "Nb", "Nb", "Pd", "Pd", "Nb", "Nb", "Pd", "Pd", "Pd", "Pd", "Pd", "Pd", "Nb", "Nb", "Pd", "Pd", "Pd", "Pd"], "cartesian_positions_angstrom": [[-4.639, 0.808, -14.925], [-7.022, 4.905, -14.988], [-9.385, 0.826, -14.921], [-9.388, 3.551, -14.882], [-7.004, 2.183, -14.936], [-2.267, 4.902, -14.896], [-4.665, 3.603, -14.861], [-2.342, 2.178, -14.895], [-7.858, 0.795, -12.744], [-5.391, 2.184, -12.711], [-3.158, 0.688, -12.669], [-0.814, 2.164, -12.706], [-5.578, 4.884, -12.611], [-0.659, 4.877, -12.591], [-7.828, 3.396, -12.562], [-3.103, 3.51, -12.148], [-7.851, 2.838, -10.58], [-4.604, 2.755, -10.532], [-1.689, 2.762, -10.546], [-3.143, 5.337, -10.487], [-6.266, 0.014, -10.471], [-0.022, 5.461, -10.474], [-0.032, 1.857, -9.976], [-6.246, 1.851, -9.96], [-3.146, 1.701, -9.817], [-7.858, 4.65, -9.817], [-4.746, 4.548, -9.793], [-1.544, 4.553, -9.784], [-0.0, 1.842, -7.956], [-6.288, 1.842, -7.945], [-3.143, 1.798, -7.865], [-7.863, 4.565, -7.871], [-4.716, 4.542, -7.841], [-1.571, 4.542, -7.839], [-7.863, 2.739, -7.348], [0.001, 0.029, -7.322], [-6.288, 0.027, -7.322], [-1.564, 2.721, -7.314], [-4.723, 2.723, -7.314], [-3.145, 5.439, -7.278], [-6.292, 5.462, -5.425], [-7.863, 2.729, -5.442], [-3.145, 5.449, -5.396], [-4.719, 2.723, -5.42], [0.002, 0.015, -5.425], [-1.569, 2.723, -5.42], [-7.863, 4.546, -4.771], [-9.431, 1.824, -4.759], [-4.724, 4.542, -4.761], [-6.295, 1.824, -4.76], [-1.566, 4.543, -4.761], [-3.145, 1.82, -4.756], [-7.864, 4.54, -2.798], [-9.436, 1.816, -2.798], [-4.718, 4.54, -2.798], [-6.291, 1.816, -2.798], [-1.573, 4.54, -2.798], [-3.145, 1.816, -2.798], [-6.291, 5.448, -2.226], [-7.864, 2.724, -2.226], [-3.145, 5.448, -2.226], [-4.718, 2.724, -2.226], [0.0, 0.0, -2.226], [-1.573, 2.724, -2.226], [-6.291, 5.448, -0.334], [-7.864, 2.724, -0.334], [-3.145, 5.448, -0.334], [-4.718, 2.724, -0.334], [0.0, 0.0, -0.334], [-1.573, 2.724, -0.334], [-7.864, 4.54, 0.334], [-9.436, 1.816, 0.334], [-4.718, 4.54, 0.334], [-6.291, 1.816, 0.334], [-1.573, 4.54, 0.334], [-3.145, 1.816, 0.334], [-7.864, 4.54, 2.3], [-9.436, 1.816, 2.3], [-4.718, 4.54, 2.3], [-6.291, 1.816, 2.3], [-1.573, 4.54, 2.3], [-3.145, 1.816, 2.3], [-6.291, 5.448, 2.872], [-7.864, 2.724, 2.872], [-3.145, 5.448, 2.872], [-4.718, 2.724, 2.872], [0.0, 0.0, 2.872], [-1.573, 2.724, 2.872], [-6.297, 5.453, 4.767], [-7.867, 2.73, 4.775], [-3.149, 5.451, 4.77], [-4.724, 2.732, 4.772], [-0.0, 0.004, 4.773], [-1.571, 2.73, 4.771], [-7.864, 4.547, 5.437], [-9.436, 1.818, 5.429], [-4.728, 4.552, 5.428], [-6.295, 1.816, 5.427], [-1.574, 4.548, 5.422], [-3.148, 1.823, 5.411], [-6.295, 1.821, 7.393], [-4.732, 4.564, 7.395], [-1.578, 4.551, 7.396], [-7.869, 4.55, 7.407], [-3.149, 1.829, 7.376], [-0.004, 1.819, 7.408], [-4.728, 2.744, 7.923], [-1.584, 2.74, 7.93], [-3.152, 5.46, 7.944], [-7.854, 2.736, 7.954], [-9.442, 5.44, 7.982], [-6.306, 0.016, 8.019], [-4.715, 2.774, 9.803], [-3.158, 0.04, 9.839], [-7.857, 2.726, 9.85], [-6.317, 0.034, 9.912], [-1.596, 2.734, 9.849], [-9.442, 5.44, 9.894], [-9.438, 1.825, 10.609], [-4.769, 4.555, 10.658], [-3.226, 1.8, 10.693], [-6.253, 1.84, 10.766], [-7.798, 4.507, 10.79], [-1.611, 4.636, 10.917], [-4.64, 1.884, 12.856], [-2.138, 0.636, 12.947], [-9.232, 2.025, 12.999], [-9.142, 4.786, 12.935], [-6.879, 3.359, 12.946], [-2.188, 3.316, 12.943], [-4.58, 4.655, 13.056], [-6.888, 0.694, 13.208], [-3.02, 1.921, 15.262], [-0.687, 3.286, 15.353], [-0.675, 0.554, 15.353], [-5.402, 3.273, 15.348], [-5.412, 0.543, 15.354], [-7.733, 1.908, 15.351], [-3.013, 4.653, 15.257], [-7.786, 4.586, 15.385], [-6.189, 4.636, 17.64], [-1.473, 4.644, 17.637], [-1.514, 1.914, 17.584], [-6.208, 1.916, 17.612], [-3.838, 0.557, 17.613], [-8.56, 0.555, 17.661], [-3.832, 3.279, 17.616], [-8.56, 3.27, 17.657], [-4.669, 1.923, 19.905], [-9.408, 1.922, 19.951], [-9.39, 4.644, 19.978], [-4.646, 4.653, 19.963], [-2.321, 3.291, 19.954], [-7.032, 3.283, 19.954], [-2.309, 0.555, 19.939], [-7.037, 0.552, 19.932]]}}, {"contact_face": "(001)", "contact_strains_percent": [-1.3, -5.0], "area_angstrom2": 42.8, "formula": "Al20Ga25N46Nb12Pd35", "electron_barrier_eV": 2.39, "hole_barrier_eV": 1.8, "interface_energy_J_per_m2": 1.5, "rough_electron_barrier_at_the_opposite_face_eV": 1.62, "k_mesh": [6, 4, 1], "largest_force_eV_per_angstrom": 0.078, "relaxation_settled": true, "thickest_mixed_layer_angstrom": 0.3, "contact_atoms": 47, "contact_atoms_over_3.6_angstrom_from_the_semiconductors": 32, "structure_from_the_learned_potential": {"lattice_angstrom": [[0.0, 5.448, 0.0], [-7.864, -2.724, 0.0], [0.541, -0.943, 39.943]], "species": ["Pd", "Pd", "Pd", "Pd", "Pd", "Pd", "N", "Nb", "Nb", "Nb", "Pd", "Pd", "N", "N", "N", "N", "N", "Ga", "Ga", "Ga", "Ga", "Ga", "N", "N", "N", "N", "N", "Al", "Al", "Al", "Al", "Al", "N", "N", "N", "N", "N", "Ga", "Ga", "Ga", "Ga", "Ga", "N", "N", "N", "N", "N", "Al", "Al", "Al", "Al", "Al", "N", "N", "N", "N", "N", "Ga", "Ga", "Ga", "Ga", "Ga", "N", "N", "N", "N", "N", "Al", "Al", "Al", "Al", "Al", "N", "N", "N", "N", "N", "Ga", "Ga", "Ga", "Ga", "Ga", "N", "N", "N", "N", "N", "Al", "Al", "Al", "Al", "Al", "N", "N", "N", "N", "N", "Ga", "Ga", "Ga", "Ga", "Ga", "Pd", "Pd", "Pd", "Pd", "Pd", "Pd", "Pd", "Pd", "Pd", "Nb", "Nb", "Nb", "Pd", "Pd", "Pd", "Pd", "Pd", "Pd", "Pd", "Pd", "Pd", "Nb", "Nb", "Nb", "Pd", "Pd", "Pd", "Pd", "Pd", "Pd", "Pd", "Pd", "Pd", "Nb", "Nb", "Nb"], "cartesian_positions_angstrom": [[-1.302, 1.361, -14.846], [-6.543, -1.366, -14.843], [-6.561, 1.406, -14.737], [-1.287, 4.133, -14.73], [-3.919, 1.384, -14.676], [-3.929, -1.341, -14.671], [-0.001, 2.016, -12.726], [-7.857, -2.648, -12.599], [-5.922, -0.011, -12.577], [-1.943, 2.709, -12.578], [-2.718, -0.027, -12.566], [-5.14, 2.686, -12.567], [-6.268, 0.004, -10.543], [-1.596, 2.728, -10.543], [0.0, 5.43, -10.53], [-4.722, 2.728, -10.466], [-3.141, 0.005, -10.466], [-0.0, 1.825, -9.886], [-6.27, 1.823, -9.843], [-1.593, 4.547, -9.842], [-4.682, -0.926, -9.842], [-3.18, 1.798, -9.84], [0.0, 1.815, -7.934], [-6.297, 1.811, -7.902], [-1.566, 4.535, -7.902], [-4.72, -0.905, -7.893], [-3.143, 1.819, -7.892], [-0.0, 0.001, -7.316], [-1.57, 2.721, -7.313], [-6.293, -0.003, -7.314], [-3.144, -0.0, -7.307], [-4.719, 2.724, -7.307], [-6.296, -0.001, -5.434], [-3.145, -0.001, -5.428], [-4.721, 2.723, -5.428], [-0.001, 0.004, -5.436], [-1.57, 2.724, -5.433], [-7.864, -0.908, -4.751], [-4.72, -0.907, -4.754], [-6.293, 1.816, -4.754], [-1.572, 4.54, -4.754], [-3.145, 1.817, -4.754], [-7.864, -0.908, -2.798], [-4.718, -0.908, -2.798], [-6.291, 1.816, -2.798], [-1.573, 4.54, -2.798], [-3.145, 1.816, -2.798], [-6.291, 0.0, -2.226], [-3.145, 0.0, -2.226], [-4.718, 2.724, -2.226], [0.0, 0.0, -2.226], [-1.573, 2.724, -2.226], [-6.291, 0.0, -0.334], [-3.145, 0.0, -0.334], [-4.718, 2.724, -0.334], [0.0, 0.0, -0.334], [-1.573, 2.724, -0.334], [-7.864, -0.908, 0.334], [-4.718, -0.908, 0.334], [-6.291, 1.816, 0.334], [-1.573, 4.54, 0.334], [-3.145, 1.816, 0.334], [-7.864, -0.908, 2.3], [-4.718, -0.908, 2.3], [-6.291, 1.816, 2.3], [-1.573, 4.54, 2.3], [-3.145, 1.816, 2.3], [-6.291, 0.0, 2.872], [-3.145, 0.0, 2.872], [-4.718, 2.724, 2.872], [0.0, 0.0, 2.872], [-1.573, 2.724, 2.872], [-6.29, 0.001, 4.769], [-3.148, 0.002, 4.769], [-4.719, 2.725, 4.77], [0.0, 0.0, 4.771], [-1.575, 2.724, 4.771], [-7.862, -0.906, 5.422], [-4.719, -0.908, 5.426], [-6.289, 1.816, 5.428], [-1.575, 4.542, 5.422], [-3.148, 1.816, 5.428], [-4.718, -0.909, 7.398], [-1.576, 4.543, 7.393], [-7.859, -0.905, 7.394], [-6.287, 1.815, 7.403], [-3.148, 1.816, 7.404], [-0.002, 0.002, 7.94], [-1.57, 2.726, 7.941], [-3.15, -0.002, 7.958], [-6.284, -0.002, 7.958], [-4.718, 2.73, 7.967], [-0.005, 5.445, 9.844], [-1.57, 2.723, 9.846], [-3.152, -0.007, 9.871], [-6.285, -0.007, 9.872], [-4.719, 2.729, 9.883], [-7.862, -0.913, 10.536], [-1.575, 4.536, 10.542], [-3.128, 1.82, 10.54], [-6.311, 1.82, 10.541], [-4.718, -0.906, 10.633], [-0.768, 0.386, 12.772], [-0.746, 3.112, 12.776], [-3.394, 0.494, 12.795], [-5.984, 0.5, 12.793], [-6.003, 3.237, 12.803], [-3.381, 3.231, 12.801], [-2.063, 1.82, 14.777], [-7.32, 1.82, 14.779], [-4.692, -0.885, 14.804], [-4.69, 1.822, 14.802], [-7.312, -0.9, 14.848], [-2.066, 4.548, 14.848], [-6.002, 0.465, 16.893], [-3.38, 3.185, 16.885], [-0.758, 0.461, 16.895], [-6.001, 3.186, 16.89], [-3.379, 0.466, 16.89], [-0.76, 3.185, 16.897], [-7.312, -0.904, 18.972], [-4.689, 1.825, 18.968], [-2.075, 4.549, 18.968], [-2.073, 1.823, 18.977], [-7.311, 1.823, 18.98], [-4.687, -0.902, 18.973], [-0.767, 3.183, 21.036], [-5.996, 3.185, 21.048], [-3.379, 0.464, 21.061], [-0.765, 0.462, 21.048], [-5.994, 0.459, 21.037], [-3.383, 3.188, 21.061], [-2.076, 1.847, 23.163], [-7.314, 1.788, 23.09], [-4.687, -0.881, 23.163], [-4.666, 1.824, 23.157], [-2.094, 4.55, 23.156], [-7.312, -0.898, 23.078]]}, "structure_relaxed_in_r2scan": {"lattice_angstrom": [[0.0, 5.448, 0.0], [-7.864, -2.724, 0.0], [0.543, -1.033, 39.896]], "species": ["Pd", "Pd", "Pd", "Pd", "Pd", "Pd", "N", "Nb", "Nb", "Nb", "Pd", "Pd", "N", "N", "N", "N", "N", "Ga", "Ga", "Ga", "Ga", "Ga", "N", "N", "N", "N", "N", "Al", "Al", "Al", "Al", "Al", "N", "N", "N", "N", "N", "Ga", "Ga", "Ga", "Ga", "Ga", "N", "N", "N", "N", "N", "Al", "Al", "Al", "Al", "Al", "N", "N", "N", "N", "N", "Ga", "Ga", "Ga", "Ga", "Ga", "N", "N", "N", "N", "N", "Al", "Al", "Al", "Al", "Al", "N", "N", "N", "N", "N", "Ga", "Ga", "Ga", "Ga", "Ga", "N", "N", "N", "N", "N", "Al", "Al", "Al", "Al", "Al", "N", "N", "N", "N", "N", "Ga", "Ga", "Ga", "Ga", "Ga", "Pd", "Pd", "Pd", "Pd", "Pd", "Pd", "Pd", "Pd", "Pd", "Nb", "Nb", "Nb", "Pd", "Pd", "Pd", "Pd", "Pd", "Pd", "Pd", "Pd", "Pd", "Nb", "Nb", "Nb", "Pd", "Pd", "Pd", "Pd", "Pd", "Pd", "Pd", "Pd", "Pd", "Nb", "Nb", "Nb"], "cartesian_positions_angstrom": [[-1.302, 1.423, -14.829], [-6.564, -1.294, -14.827], [-6.565, 1.484, -14.764], [-1.296, 4.204, -14.77], [-3.92, 1.429, -14.695], [-3.942, -1.294, -14.705], [0.003, 1.908, -12.819], [-7.862, -2.782, -12.577], [-6.051, 0.087, -12.6], [-1.801, 2.803, -12.6], [-2.787, -0.003, -12.547], [-5.084, 2.734, -12.543], [-6.284, 0.008, -10.55], [-1.579, 2.728, -10.55], [0.0, 5.435, -10.516], [-4.73, 2.727, -10.452], [-3.133, 0.001, -10.452], [0.001, 1.818, -9.869], [-6.276, 1.822, -9.843], [-1.588, 4.545, -9.845], [-4.691, -0.92, -9.862], [-3.173, 1.803, -9.863], [-0.0, 1.809, -7.911], [-6.294, 1.81, -7.88], [-1.568, 4.534, -7.882], [-4.724, -0.9, -7.887], [-3.139, 1.822, -7.888], [0.0, -0.007, -7.312], [-1.571, 2.722, -7.312], [-6.293, -0.002, -7.312], [-3.147, 0.003, -7.318], [-4.716, 2.728, -7.318], [-6.293, -0.002, -5.422], [-3.145, -0.001, -5.425], [-4.718, 2.723, -5.425], [0.0, 0.004, -5.422], [-1.57, 2.722, -5.422], [-7.864, -0.908, -4.753], [-4.718, -0.909, -4.759], [-6.29, 1.816, -4.758], [-1.573, 4.54, -4.759], [-3.146, 1.815, -4.758], [-7.864, -0.908, -2.798], [-4.718, -0.908, -2.798], [-6.291, 1.816, -2.798], [-1.573, 4.54, -2.798], [-3.145, 1.816, -2.798], [-6.291, 0.0, -2.226], [-3.145, 0.0, -2.226], [-4.718, 2.724, -2.226], [0.0, 0.0, -2.226], [-1.573, 2.724, -2.226], [-6.291, 0.0, -0.334], [-3.145, 0.0, -0.334], [-4.718, 2.724, -0.334], [0.0, 0.0, -0.334], [-1.573, 2.724, -0.334], [-7.864, -0.908, 0.334], [-4.718, -0.908, 0.334], [-6.291, 1.816, 0.334], [-1.573, 4.54, 0.334], [-3.145, 1.816, 0.334], [-7.864, -0.908, 2.3], [-4.718, -0.908, 2.3], [-6.291, 1.816, 2.3], [-1.573, 4.54, 2.3], [-3.145, 1.816, 2.3], [-6.291, 0.0, 2.872], [-3.145, 0.0, 2.872], [-4.718, 2.724, 2.872], [0.0, 0.0, 2.872], [-1.573, 2.724, 2.872], [-6.29, 0.002, 4.76], [-3.145, 0.002, 4.76], [-4.717, 2.725, 4.763], [0.0, 0.001, 4.763], [-1.572, 2.725, 4.763], [-7.861, -0.906, 5.429], [-4.717, -0.905, 5.427], [-6.291, 1.816, 5.43], [-1.574, 4.542, 5.43], [-3.144, 1.816, 5.432], [-4.716, -0.904, 7.381], [-1.577, 4.544, 7.388], [-7.857, -0.905, 7.386], [-6.29, 1.818, 7.389], [-3.142, 1.817, 7.392], [-0.003, 0.003, 7.962], [-1.566, 2.727, 7.965], [-3.15, 0.0, 7.977], [-6.283, 0.0, 7.973], [-4.717, 2.733, 7.965], [-0.001, 5.442, 9.85], [-1.564, 2.719, 9.855], [-3.149, -0.009, 9.877], [-6.282, -0.011, 9.868], [-4.718, 2.734, 9.849], [-7.853, -0.92, 10.59], [-1.574, 4.531, 10.583], [-3.142, 1.831, 10.563], [-6.292, 1.823, 10.559], [-4.718, -0.92, 10.643], [-0.789, 0.265, 12.786], [-0.752, 2.987, 12.801], [-3.411, 0.486, 12.77], [-5.997, 0.485, 12.773], [-6.019, 3.224, 12.796], [-3.389, 3.224, 12.799], [-2.092, 1.764, 14.788], [-7.314, 1.77, 14.786], [-4.7, -0.906, 14.808], [-4.701, 1.803, 14.753], [-7.324, -0.94, 14.838], [-2.074, 4.497, 14.836], [-6.012, 0.426, 16.884], [-3.393, 3.146, 16.882], [-0.768, 0.421, 16.88], [-6.01, 3.147, 16.882], [-3.39, 0.425, 16.879], [-0.772, 3.144, 16.874], [-7.322, -0.936, 18.947], [-4.698, 1.785, 18.943], [-2.083, 4.509, 18.94], [-2.087, 1.784, 18.952], [-7.32, 1.792, 18.955], [-4.695, -0.94, 18.947], [-0.776, 3.153, 21.005], [-6.005, 3.154, 21.016], [-3.387, 0.424, 21.028], [-0.774, 0.428, 21.014], [-6.004, 0.429, 21.003], [-3.393, 3.149, 21.028], [-2.079, 1.792, 23.134], [-7.319, 1.766, 23.043], [-4.699, -0.918, 23.142], [-4.666, 1.798, 23.121], [-2.112, 4.514, 23.119], [-7.323, -0.928, 23.015]]}}], "notes_on_the_results": {"notes": ["in 1 of its 2 cells the two crystals have mixed, so the interface isn't abrupt: the barrier there is that of the mixed layer found, and not of the contact's own crystal and face, and the interface energy includes the heat of that reaction, as far as this thin cell and short search let it go", "the search could add or remove atoms at the chemical potentials given, as if from a reservoir, and the interface energy includes what that gained; had the two crystals been their only source, with pure elements left over or the alloy's proportions shifted, the same cells would give 1.59 J/m², or less if those elements reacted in turn"]}, "run_times": ["structure search with the learned potential PET-MAD, 2 runs (138 to 156 atoms): 615 to 892 s each on 16 vCPUs (AMD EPYC).", "r²SCAN relaxation in our DFT code, 2 runs (138 to 156 atoms): 482 to 545 s each on 16 vCPUs (Intel Xeon).", "r²SCAN single point in our DFT code (156 atoms): 886 s on 16 vCPUs (AMD EPYC).", "r²SCAN single point in our DFT code (138 atoms): 257 s on 16 vCPUs (AMD EPYC)."]}